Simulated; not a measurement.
{"what": "the O 1s and Si 2p XPS lines at a defect", "defect": "a dangling bond on Si, backed by three Si (a centre of the Pb family)", "passivant": "OH", "place": "0.9 Å into the Si from interface 1, Si(001) under SiO₂", "stack": "SiO₂ on Si(001) (model 3)", "series": ["XPS lines: one dangling bond's passivants (at H106, a dangling bond on Si, backed by three Si (a centre of the Pb family)) in a stack of SiO₂ on Si(001) (model 3), by the passivant"], "model": "The clean cell has 208 atoms and is 10.9 × 10.9 Å in the plane. It repeats 18 Å of Si and 12 Å of amorphous SiO₂, with no vacuum. In the plane the Si has r²SCAN's lattice constant (a = 5.444 Å). The film is one small, fully bonded network of about 2.2 g/cm³, which stands in for the glass. The channel's atoms with one, two and three bonds to O number 2, 5 and 2 at interface 1, and 2, 5 and 0 at interface 2. The cell is one of 48 networks that were annealed by switching bonds under a model of springs, with six H atoms on chosen sorts of site. The learned potential PET-MAD relaxed the lowest, and r²SCAN chose among eight for a low energy, a clean gap, a small field in the channel and a usual density. The cell was aged until 47 anneals and pushes with PET-MAD proposed nothing that r²SCAN put 0.01 eV lower. r²SCAN then relaxed its atoms and its period. A real interface has many local structures, and this is only one. The disorder of so small a cell leaves a built-in field of about 0.5 V/nm in the film, in HSE06, which shifts its levels with depth.", "method": "XPS binding energies by ΔSCF in VASP 6.6.1, with plane waves to 420 eV and PAW potentials, in the screened hybrid HSE06, the meta-GGA r²SCAN and the GGA PBEsol, each self-consistent. A binding energy is the total energy with one core electron taken from one atom, less the ground state's, with the atoms held. The valence electrons relax about the hole. The hole is spherical and has no spin, and the other core electrons are frozen, so there are no multiplets, spin–orbit splittings, satellites or widths. The structures were relaxed beforehand in our DFT code's HSE06. The runs have the one k-point (¼, ¼, ¼). The electron leaves the cell, and the hole's periodic images are removed by this study's own solution of Komsa and Pasquarello's model, with the layers' calculated optical permittivities. That leaves a lone hole at its nearest interface, with the thick layer on each side going on for ever, and with any layer of under 8.5 Å between them as it is. No layer has free carriers. The defect has the lowest form that a search found near its site, from starts that were built by rule or proposed by learned potentials. It's named as it was built, and its bonds show what it became. Only a few of the added and near atoms have a hole. Most near ones were picked for a bond to an added atom or for the largest change of their potential in our DFT code, so they aren't typical. Each charge has the spin that a search for lower electronic states found in our DFT code, and keeps it with the hole. Of the charges that stayed at the defect, those given are up to three that HSE06 has lowest as the Fermi level crosses the gap of Si, with the one at its top, and the neutral one of a bare O vacancy. None under −4 was tried, and those over +4 only for some impurities and added protons. The defect's own images are removed by that model too, with static permittivities, and its cell is lined up with the clean stack at the far atoms. The PAW files are H, O and Si_GW. VASP's warning from BRMIX comes once, as a charged cell's run starts from neutral atoms' densities, and is harmless there. Where mixing didn't settle, a run went on by direct minimisation, and any error from FEXCP is that first try's.", "known_errors": "Against measurements, this study's HSE06 values (r²SCAN's at metals) were off on average by 0.32 eV (28.4%) in 55 shifts of atoms at interfaces or defects (with the right sign in 50 of the 51 of 0.3 eV or more), 0.33 eV (12.1%) in 16 shifts between layers (with the right sign in 16 of the 16 of 0.3 eV or more) and 0.42 eV (42% of a typical shift of 1 eV) in 38 lines counted from another element's or from a metal's Fermi level. Our marks are 25% with nine right signs in ten for each of the first two groups, and 0.5 eV for the third. By those, the first misses. Without GeO₂'s values, whose miss led us to change Ge's PAW file, the first group was 0.29 eV (26.6%) off, and the first misses. 49 more measured values have no calculated one. A measured peak's assignment to a bonding is itself often inferred, and some were measured on another shell, as Ga's and Ge's 3d. Of the shifts in the first two groups, O's 12 were 0.50 eV (32.1%) off; Si's 36 were 0.20 eV (10.8%) off. As a test of the frozen core, HSE06's shifts between gas molecules were set against all-electron ΔSCF in PySCF: O 1s was, on average over 15 shifts, 0.02 eV (1%) off; Si 2p was, on average over 5 shifts, 0.26 eV (12%) too large. In r²SCAN, a cell of twice the area moved six shifts in three clean stacks by up to 0.04 eV (4% of a shift of 1 eV), and a 4 × 4 mesh of k-points by up to 0.01. A shift between two layers includes this model's interface dipole. Its error can only be judged from the band offsets, which have the functional's own error too. In our DFT code's HSE06 its barrier for holes from Si into amorphous SiO₂, as a mean over its interfaces, is 0.69 eV (15%) under the median of 4 laboratories' measurements. Over this study's defects the size checks average 0.02, 0.03 and 0.07 eV at charges 0, ±1 and ±2 (about 9, 3 and 6% of the initial-state changes), though far-reaching forms have none. At ±3 and ±4, where few have one, the correction for the defect's images averages 0.4 eV (25%). No higher charge has one, so those are the least sure. ", "notes": ["With the defect in charge 0, O107 lies 1.7 Å from its own site in the clean stack; 6 bonds beyond the defect's own atoms have formed or broken, so the changes include a rearrangement of the stack."], "conventions": "A shift is positive where the binding energy is higher, and counts from a layer's mean line in the clean stack: O 1s from that of the amorphous SiO₂ and Si 2p from that of the Si. A mean line is that of the layer's regular inner atoms, with their mean initial state and the mean screening of up to three of them. A shift's initial-state part is that of the core's Kohn–Sham level in the ground state, and its final-state part is the rest, which comes from how the hole is screened. Each binding energy is calculated as a difference from the same line in a gas, and put on an absolute scale by the measured O 1s at 539.9 eV in H₂O (as given in Huang, J. Chem. Theory Comput., 20, 7990, 2024) and Si 2p at 107.3 eV in SiH₄ (as given in Ozaki, arXiv:1607.05544, 2016). A shift uses no measured value. The valence edge of Si is its bulk's, at the layer's middle in the clean stack, in each functional's own bands, and a crystal's includes spin–orbit coupling. Its distance from this cell's last filled level is our DFT code's, with r²SCAN's for PBEsol. A measurement from the Fermi level is higher by that level's height over the edge. An IAO charge is an atom's charge in our DFT code's intrinsic atomic orbitals, in HSE06, without the hole. Atoms keep their numbers in the clean stack. A depth counts from the plane that divides two layers, which an interface's own atoms can lie on either side of. Both interfaces are Si(001) under SiO₂. Added atoms follow the last. A change is an atom's binding energy with the defect, less its own in the clean stack. Places in Å count from the defect's centre, with z across the layers.", "mean_lines_of_the_clean_stack": [{"line": "Si 2p", "layer": "Si", "inner_atoms": 72, "of_which_a_hole_counts_in_the_mean": 1, "shift_eV": "the zero", "Si 2p binding energy from the valence edge of Si, eV": {"HSE06": 99.15, "r²SCAN": 99.28, "PBEsol": 99.6}, "standard_deviation_of_their_initial_state_shifts_in_PBEsol_eV": 0.08, "slope_of_the_layer's_initial_state_shifts_along_z_in_PBEsol_eV_per_nm": -0.02, "part of the line that is screening by the other layers, in the continuum model, eV": 0.02}, {"line": "Si 2p", "layer": "amorphous SiO₂", "inner_atoms": 17, "of_which_a_hole_counts_in_the_mean": 3, "shift_eV": {"HSE06": 4.18, "r²SCAN": 4.29, "PBEsol": 3.9}, "Si 2p binding energy from the valence edge of Si, eV": {"HSE06": 103.33, "r²SCAN": 103.57, "PBEsol": 103.5}, "standard_deviation_of_their_initial_state_shifts_in_PBEsol_eV": 0.23, "slope_of_the_layer's_initial_state_shifts_along_z_in_PBEsol_eV_per_nm": 0.71, "part of the line that is screening by the other layers, in the continuum model, eV": -0.23}, {"line": "O 1s", "layer": "amorphous SiO₂", "inner_atoms": 27, "of_which_a_hole_counts_in_the_mean": 3, "shift_eV": "the zero", "O 1s binding energy from the valence edge of Si, eV": {"HSE06": 532.31, "r²SCAN": 532.62, "PBEsol": 532.79}, "standard_deviation_of_their_initial_state_shifts_in_PBEsol_eV": 0.16, "slope_of_the_layer's_initial_state_shifts_along_z_in_PBEsol_eV_per_nm": 0.71, "part of the line that is screening by the other layers, in the continuum model, eV": -0.23}], "the_same_atoms_in_the_clean_stack": [{"atom": "Si100", "place": "0.9 Å into the Si from interface 1", "bonds_angstrom": {"H106": 1.488, "Si105": 2.307, "Si92": 2.325, "Si93": 2.361}, "iao_charge": 0.04, "Si 2p shift, eV": {"HSE06": 0.0, "r²SCAN": 0.02, "PBEsol": -0.04}, "parts_of_PBEsol's_shift_eV": {"initial_state": -0.34, "final_state": 0.3}}, {"atom": "O107", "place": "1.6 Å into the Si from interface 1", "bonds_angstrom": {"Si97": 1.618, "Si89": 1.638}, "bond_angles_degrees": [131], "iao_charge": -0.92, "O 1s shift, eV": {"HSE06": -1.6, "r²SCAN": -1.6, "PBEsol": -1.56}, "parts_of_PBEsol's_shift_eV": {"initial_state": -0.23, "final_state": -1.33}}], "with_the_defect": [{"charge": "0", "net_spin_moment_mu_B": 0, "Fermi levels at which our DFT code's HSE06 has it lowest of the charges that stayed at the defect, in eV over the valence edge of Si where that layer comes nearest, in a gap of 1.13 eV": [0.0, 1.13], "place": "0.3 Å into the Si from interface 1", "new_bonds_angstrom": {"Si89–Si97": 2.31, "Si90–O107": 1.65, "Si98–O108": 1.61, "Si100–O209": 1.64, "O209–H210": 0.97}, "broken_bonds_angstrom": {"Si89–O107": 3.18, "Si90–Si98": 3.03, "Si97–O108": 4.03}, "atoms_with_a_hole": [{"atom": "O209", "which": "added", "place": "0.1 Å into the amorphous SiO₂ from interface 1", "bonds_angstrom": {"H210": 0.968, "Si100": 1.64}, "bond_angles_degrees": [119], "iao_charge": -0.84, "O 1s shift, eV": {"HSE06": -1.37, "r²SCAN": -1.37, "PBEsol": -1.42}, "parts_of_PBEsol's_shift_eV": {"initial_state": -0.44, "final_state": -0.98}}, {"atom": "Si100", "which": "bonded to the added O", "place": "0.8 Å into the Si from interface 1", "bonds_angstrom": {"O209": 1.64, "Si105": 2.303, "Si92": 2.333, "Si93": 2.372}, "iao_charge": 0.54, "Si 2p shift, eV": {"HSE06": 0.55, "r²SCAN": 0.57, "PBEsol": 0.47}, "parts_of_PBEsol's_shift_eV": {"initial_state": 0.06, "final_state": 0.41}, "change_eV": {"HSE06": 0.55, "r²SCAN": 0.55, "PBEsol": 0.5}, "parts_of_PBEsol's_change_eV": {"initial_state": 0.4, "final_state": 0.1}}, {"atom": "O107", "which": "2.7 Å from the defect's centre", "place": "1.0 Å into the Si from interface 1", "bonds_angstrom": {"Si97": 1.646, "Si90": 1.652}, "bond_angles_degrees": [129], "iao_charge": -0.88, "O 1s shift, eV": {"HSE06": -1.16, "r²SCAN": -1.15, "PBEsol": -1.13}, "parts_of_PBEsol's_shift_eV": {"initial_state": 0.26, "final_state": -1.39}, "change_eV": {"HSE06": 0.43, "r²SCAN": 0.45, "PBEsol": 0.43}, "parts_of_PBEsol's_change_eV": {"initial_state": 0.49, "final_state": -0.06}}], "near_atoms_angstrom": {"O209": [-0.26, 0.01, 0.41], "H210": [-0.47, 0.91, 0.11], "Si100": [0.73, -0.92, -0.52], "O107": [-1.2, 2.34, -0.66], "Si93": [2.25, 0.35, -1.82], "Si92": [-0.48, -2.35, -1.91], "Si105": [2.13, -1.99, 0.96], "O174": [2.7, -0.7, 1.81], "Si97": [-2.81, 2.06, -0.47], "Si90": [-0.42, 2.99, -1.95], "O197": [-3.13, 1.53, 1.04], "Si82": [0.91, 1.62, -3.28], "O172": [1.36, 1.12, 3.37], "Si83": [-1.87, -0.98, -3.2], "Si89": [-3.35, 0.36, -1.94], "O200": [1.51, -3.01, 2.09], "O108": [0.77, 3.76, -1.18], "O192": [-2.59, 0.29, 3.27], "Si99": [-1.53, -3.98, -0.58], "Si138": [-3.27, 1.62, 2.64], "Si84": [0.97, -3.62, -3.24]}, "PBEsol's initial-state changes of the near atoms' lines, with no hole, eV": {"Si100 2p": 0.4, "O107 1s": 0.49, "Si93 2p": -0.07, "Si92 2p": -0.05, "Si105 2p": -0.14, "O174 1s": -0.06, "Si97 2p": -0.08, "Si90 2p": 0.44, "O197 1s": -0.09, "Si82 2p": -0.27, "O172 1s": -0.09, "Si83 2p": 0.32, "Si89 2p": -0.62, "O200 1s": -0.04, "O108 1s": -0.04, "O192 1s": -0.09, "Si99 2p": 0.08, "Si138 2p": -0.04, "Si84 2p": 0.03}}], "agreement_of_the_functionals_on_the_changes": {"margin": 0.1, "all methods": {"on_each_atom's_sign": {"agree": 2, "disagree": 0}, "on_each_pair's_order": {"agree": 0, "disagree": 0, "too_close_to_tell": 1}}, "r²SCAN against HSE06": {"on_each_atom's_sign": {"agree": 2, "disagree": 0}, "on_each_pair's_order": {"agree": 0, "disagree": 0, "too_close_to_tell": 1}, "mean_difference": 0.01, "mean_absolute_difference_as_percent_of_the_mean_size": 2.0, "mean_absolute_difference_in_changes_between_atoms_as_percent_of_their_mean_size": 16.7}, "PBEsol against HSE06": {"on_each_atom's_sign": {"agree": 2, "disagree": 0}, "on_each_pair's_order": {"agree": 0, "disagree": 0, "too_close_to_tell": 1}, "mean_difference": -0.025, "mean_absolute_difference_as_percent_of_the_mean_size": 5.1, "mean_absolute_difference_in_changes_between_atoms_as_percent_of_their_mean_size": 41.7}}, "median minutes for one hole on 32 CPUs, with each functional starting from the last one's orbitals": {"PBEsol": 2.3, "r²SCAN": 3.2, "HSE06": 10.9}, "run_times": ["single points of the ground state in VASP, in PBEsol, then r²SCAN, then HSE06, 2 runs (208 to 209 atoms): 1,495 to 1,504 s each on 32 vCPUs (AMD EPYC).", "single points with a core hole in VASP, in PBEsol, then r²SCAN, then HSE06, 12 runs (208 to 209 atoms): 679 to 1,332 s each on 32 vCPUs (AMD EPYC, Intel Xeon)."]}